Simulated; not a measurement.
{"material": "I4/mmm MoSi₂(001) on Pnnm PtGe₂(101)", "family": "joints between two conductors", "design": {"substrate": "PtGe2", "film": "MoSi2", "fit": 1}, "method": "One abrupt interface between two stoichiometric slabs in vacuum, at 0 K, with the film strained to the substrate. Indices are on the axes of each space group's standard setting. Each crystal was relaxed beforehand in r²SCAN+rVV10 in VASP. The learned potential PET-MAD ranked its faces and endings, and with D3 chose the arrangement, and but for magnetic metals and some other magnets set the film's thinning and inner displacements and each slab's far face, which DFT holds as they are. r²SCAN+rVV10 in our DFT code (PAW, 480 eV, dipole correction) relaxed up to 6 Å on each side of the interface, and the same atoms of each slab alone, for up to three pairs of endings. The values are those of the pair with the highest work of separation less the cost of its two cuts, which is the potential's less what the bare slabs gain in DFT. That pair's bare substrate is then looked up in a table, made once beforehand, of the slabs that this library's calculations relaxed for the same cut of that face. The lowest in the same cell and on the same k-mesh is taken, unless one on another mesh, or in a smaller cell that tiles this one, is clearly lower. Any with more paired anions is passed over. The table's slab is run as it stands, in this cell and on this k-mesh, and here it's 0.11 J/m² lower than the search's own. So the work of separation, the substrate's bare levels and the contact potential are that slab's. The bare film is the search's own, and may not be its lowest.", "check_against_measurements": {"summary": "The works were compared with published values for 30 pairs. The 6 pairs of solid elements, whose values rest on estimated surface energies, were 0.27 J/m² off (root mean square), but the 24 of a metal on a carbide, nitride or boride, mostly measured as liquid drops and then raised by 28% (the median by which the solid metals' calculated surface energies exceed their liquids' measured surface tensions), were 1.3 J/m² too high on average, and their differences hardly beat predicting none (1.15 against 1.26 J/m²). The work functions of 41 faces, nearly all of elements, were 0.31 eV off, and 0.11 eV too low on average. Works between other compounds, and the distance, are unchecked. About a fifth of the library was added after this comparison: most of its magnets, ordered alloys and semimetals, every crystal of over 24 atoms, and those with Pr, Nd or a noble gas.", "properties": {"work of separation": {"bar": "missed, with an error in a change of 1.18 J/m², against a bar of 0.45 and 1.44 for predicting no change", "least_change_taken_as_resolved": "1.45 J/m²"}, "contact potential": {"bar": "missed, with an error in a change of 0.41 eV, against a bar of 0.30 and 0.82 for predicting no change", "least_change_taken_as_resolved": "0.45 eV"}}}, "warnings": ["Nothing tests how far the two crystals would react in time, or whether this interface could be grown. Other faces, endings or oxygen contents can give very different values."], "caution": "Some of these results are doubtful; see the notes after them.", "substrate": {"formula": "PtGe2", "space_group": "Pnnm", "lattice_lengths_A": [5.759, 6.216, 2.939], "face": "(101)", "cells_in_the_ending": 1, "outer_planes_before_relaxing": "Ge₂, Pt₂ at 0.4 Å, Ge₂ at 0.9 Å, Ge₂ at 2.6 Å", "on_the_relaxed_bare_face": "each element's outermost atom lies at a depth of 0.0 Å for Pt and 0.0 Å for Ge", "bare_work_function_eV": 4.55}, "film": {"formula": "MoSi2", "space_group": "I4/mmm", "lattice_lengths_A": [3.198, 3.198, 7.817], "face": "(001)", "cells_in_the_ending": 1, "outer_planes_before_relaxing": "Si, Mo at 1.3 Å, Si at 2.6 Å", "on_the_relaxed_bare_face": "each element's outermost atom lies at a depth of 0.0 Å for Si and 1.2 Å for Mo", "note": "The lattice lengths are the unstrained crystal's, and the bare levels the strained film's.", "bare_work_function_eV": 4.61}, "fit": "4 cells of MoSi₂(001) on 1 of PtGe₂(101), with [010] along [010], in 40.2 Å² and 66 atoms; the film is strained by +1.1% and −2.8% in the plane and +0.7% along its normal", "values": {"work_of_separation_J_per_m2": 2.59, "shortest_distance_across_A": 2.37, "contact_potential_eV": 0.07}, "standard_errors": {}, "definitions": {"work_of_separation_J_per_m2": "The energy to part the interface into two relaxed slabs, with the film still strained.", "shortest_distance_across_A": "The shortest distance between an atom of the substrate and one of the film.", "contact_potential_eV": "The film's work function less the substrate's, on the bare faces that join."}, "search": ["the learned potential PET-MAD, with D3's dispersion, relaxed 32 placings, and has a work of separation of 2.56 J/m² for this one, against its own bare slabs", "PtGe₂ ends, before relaxing and in one cell of its face, in Ge₂, Pt₂ at 0.4 Å, Ge₂ at 0.9 Å, Ge₂ at 2.6 Å", "MoSi₂ ends, before relaxing and in one cell of its face, in Si, Mo at 1.3 Å, Si at 2.6 Å"], "other_endings": [], "bonding": "shortest distance across 2.37 Å (Si–Pt, the film's atom first); contacts within 1.17 times their covalent radii and 0.7 Å of both atoms' shortest: Si–Pt 5.0 per nm² at 2.37 Å, Si–Ge 5.0 per nm² at 2.42 Å, Mo–Ge 5.0 per nm² at 2.99 Å", "structure": {"cell_A": [[6.216, 0.0, 0.0], [0.0, 6.465, 0.0], [0.0, 0.0, 38.4]], "symbols": "Ge Ge Pt Pt Ge Ge Ge Ge Pt Pt Ge Ge Ge Ge Pt Pt Ge Ge Ge Ge Pt Pt Ge Ge Ge Ge Pt Pt Ge Ge Si Mo Si Si Mo Si Si Mo Si Si Mo Si Si Mo Si Si Mo Si Si Mo Si Si Mo Si Si Mo Si Si Mo Si Si Mo Si Si Mo Si", "substrate_atoms": 30, "positions_from_the_learned_potential_A": [[2.3, 4.62, 7.52], [0.83, 1.39, 7.52], [0.06, 5.57, 7.88], [3.07, 2.34, 7.88], [3.97, 0.02, 7.99], [5.38, 3.25, 7.99], [2.3, 3.18, 10.05], [0.81, 6.41, 10.05], [6.2, 4.03, 10.39], [3.12, 0.8, 10.39], [3.92, 4.93, 10.78], [5.4, 1.7, 10.78], [2.32, 1.82, 12.57], [0.79, 5.05, 12.57], [0.0, 2.67, 13.01], [3.11, 5.9, 13.01], [3.9, 3.53, 13.45], [5.43, 0.29, 13.45], [2.3, 0.46, 15.21], [0.8, 3.69, 15.22], [0.01, 1.34, 15.63], [3.1, 4.58, 15.63], [3.91, 2.19, 15.97], [5.41, 5.42, 15.97], [2.29, 5.48, 17.92], [0.81, 2.25, 17.92], [0.0, 6.37, 18.17], [3.1, 3.14, 18.17], [4.0, 0.87, 18.72], [5.32, 4.1, 18.72], [3.11, 3.03, 30.88], [1.55, 4.65, 29.63], [3.11, 3.03, 28.37], [4.66, 1.42, 27.06], [3.11, 3.03, 25.79], [1.55, 4.65, 24.5], [3.12, 3.04, 23.17], [1.55, 4.65, 21.98], [3.01, 3.05, 20.56], [0.0, 3.03, 30.88], [4.66, 4.65, 29.63], [0.0, 3.03, 28.37], [1.55, 1.42, 27.06], [6.21, 3.03, 25.79], [4.66, 4.65, 24.48], [6.2, 3.03, 23.2], [4.67, 4.65, 21.88], [0.08, 3.0, 20.67], [3.11, 6.26, 30.88], [1.55, 1.42, 29.63], [3.11, 6.26, 28.37], [4.66, 4.65, 27.06], [3.11, 6.27, 25.79], [1.55, 1.42, 24.5], [3.12, 6.26, 23.2], [1.55, 1.42, 21.98], [3.02, 6.23, 20.67], [0.0, 6.26, 30.88], [4.66, 1.42, 29.63], [0.0, 6.26, 28.37], [1.55, 4.65, 27.06], [6.21, 6.27, 25.79], [4.66, 1.42, 24.48], [6.2, 6.27, 23.17], [4.65, 1.41, 21.88], [0.09, 6.28, 20.56]], "relaxed_positions_A": [[2.3, 4.62, 7.52], [0.83, 1.39, 7.52], [0.06, 5.57, 7.88], [3.07, 2.34, 7.88], [3.97, 0.02, 7.99], [5.38, 3.25, 7.99], [2.3, 3.18, 10.05], [0.81, 6.41, 10.05], [6.2, 4.03, 10.39], [3.12, 0.8, 10.39], [3.92, 4.93, 10.78], [5.4, 1.7, 10.78], [2.32, 1.82, 12.57], [0.79, 5.05, 12.57], [0.0, 2.67, 13.01], [3.11, 5.9, 13.01], [3.9, 3.53, 13.45], [5.43, 0.29, 13.45], [2.3, 0.47, 15.2], [0.81, 3.71, 15.2], [-0.0, 1.35, 15.63], [3.11, 4.58, 15.64], [3.9, 2.17, 16.0], [5.42, 5.41, 16.0], [2.27, 5.51, 17.89], [0.84, 2.28, 17.88], [0.02, 6.43, 18.16], [3.09, 3.2, 18.16], [4.11, 1.03, 18.89], [5.22, 4.26, 18.89], [3.12, 3.06, 30.89], [1.56, 4.67, 29.64], [3.11, 3.06, 28.38], [4.66, 1.44, 27.08], [3.11, 3.06, 25.8], [1.55, 4.68, 24.49], [3.13, 3.07, 23.16], [1.55, 4.68, 21.95], [2.99, 3.1, 20.53], [0.01, 3.06, 30.89], [4.67, 4.67, 29.64], [0.0, 3.06, 28.38], [1.56, 1.44, 27.08], [6.22, 3.06, 25.8], [4.67, 4.68, 24.48], [6.2, 3.05, 23.17], [4.69, 4.67, 21.8], [0.09, 3.0, 20.64], [3.12, 6.29, 30.89], [1.56, 1.44, 29.64], [3.11, 6.29, 28.38], [4.66, 4.68, 27.08], [3.11, 6.29, 25.8], [1.56, 1.44, 24.49], [3.13, 6.28, 23.17], [1.56, 1.45, 21.95], [3.02, 6.23, 20.65], [0.01, 6.29, 30.89], [4.67, 1.44, 29.64], [0.0, 6.29, 28.38], [1.56, 4.68, 27.08], [6.22, 6.29, 25.8], [4.66, 1.45, 24.48], [6.2, 6.3, 23.16], [4.64, 1.44, 21.8], [0.12, 6.34, 20.53]], "largest_force_eV_per_A": 0.07}, "notes_on_the_results": {"warnings": ["Alone, the slab of PtGe₂ has rearranged, moving an atom of Ge by 1.6 Å. Its bare levels are that slab's, and the work is measured against it.", "The method joins the film to the table's slab again only where under 0.5 J/m² of work is left, so this joined cell is the search's own, and may not be the lowest. A lower one would have a higher work, and could have another line-up and dipole.", "The comparison with measurements had each search's own bare slabs and joined cell, so it doesn't test a work that is found this way."]}, "run_times": ["structure search with the learned potential PET-MAD and D3 (66 atoms): 128 s on 16 vCPUs (AMD EPYC).", "r²SCAN+rVV10 relaxation of a slab in our DFT code, 3 runs (30 to 66 atoms): 73 to 402 s each on 16 vCPUs (Intel Xeon).", "r²SCAN+rVV10 single point of a slab in our DFT code, 3 runs (30 to 66 atoms): 39 to 186 s each on 16 vCPUs (Intel Xeon).", "r²SCAN+rVV10 single point of the table's slab in our DFT code (30 atoms): 66 s on 16 vCPUs (Intel Xeon)."]}